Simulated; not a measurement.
{"formula": "SnNbO4", "space_group": "Cm", "property": "spin–orbit splittings at the band edges", "method": {"name": "r²SCAN with spin–orbit coupling", "program": "dft", "known_error": "In our tests on 11 semiconductors with no atom heavier than tellurium, r²SCAN's split-off energies were typically 5% under the measured ones (in Carrier and Wei, arXiv:cond-mat/0403409), while its gaps are usually too narrow, and its spin splittings have had only one test against measurement (Sakano et al., arXiv:1205.3005)."}, "notes": ["The bands, and so the gap, were made self-consistent with spin–orbit coupling, with no atom moved.", "Coordinates of k are in the reciprocal axes of the conventional cell.", "The remaining notes are on the crystal's structure and ground state.", "The gap in r²SCAN is typically 20 to 30% too narrow, by our tests."], "values": {"r²SCAN_gap_without_the_coupling_eV": 1.27, "r²SCAN_gap_with_the_coupling_eV": 1.27, "valence_top_at": "near k = (0.97, 0.43, 0)", "conduction_bottom_at": "zone-boundary point k = (0, 0, 0.5)", "valence_spin_splitting_meV": 4, "conduction_spin_splitting_meV": 0, "conduction_spin_splitting_coefficient_α_eV_Å": 0.08}, "structure": {"cell": {"a": 13.219, "b": 3.832, "c": 6.277, "beta": 92.77}, "sites": [["Sn", "2a", 0, 0, 0], ["Sn", "2a", 0.4258, 0, 0.5137], ["Nb", "2a", 0.1408, 0, 0.5001], ["Nb", "2a", 0.2807, 0, 0.9718], ["O", "2a", 0.1363, 0, 0.8231], ["O", "2a", 0.1887, 0, 0.2219], ["O", "2a", 0.2797, 0, 0.6095], ["O", "2a", 0.3797, 0, 0.2095], ["O", "2a", 0.4414, 0, 0.8373], ["O", "2a", 0.5977, 0, 0.4812], ["O", "2a", 0.7957, 0, 0.9326], ["O", "2a", 0.9764, 0, 0.5171]], "relaxed_in": "r²SCAN", "starting_structure": "a calculated one from the Alexandria database"}, "ground_state": {"method": "r²SCAN", "program": "dft", "energy_above_hull_meV_per_atom": 103, "magnetic_order": "none"}, "notes_on_the_results": {"notes": ["Without the coupling, neither edge is a threefold level that lies clear of the other bands, so no split-off energy is given.", "Spins at the valence edge: the band's two branches lie 3.7 meV apart. The edge is a valley away from the k-points at which time reversal makes them meet, so it has no linear coefficient.", "Spins at the conduction edge: the band's two branches lie within 1 meV of each other. Near the zone-boundary point k = (0, 0, 0.5) they part by 2αk, with a linear coefficient α of 0.08 eV Å across [3 0 1] and next to nothing along it. The spins circle round the point at right angles to k, in Rashba's pattern. Their component along any one axis makes up at most 54% of their squared length, with each direction of k weighted by its splitting squared. By the same measure, Rashba's pattern makes up 89%."]}, "run_times": {"this_property": ["r²SCAN+SOC single point with band energies (12 atoms, 60 k-points, with a search for the band edges over many further k-points): 30 s on 16 vCPUs (Intel Xeon)."]}}